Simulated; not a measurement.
{"formula": "Rh6Ga5", "space_group": "Immm", "property": "relaxed structure and formation energy", "method": {"name": "r²SCAN", "program": "dft", "known_error": "On alloys and other crystals with few anions or none in our tests, it missed measured formation enthalpies by 0.05 eV per atom and volumes by 1.5% on average. Its competing phases and elements may have used any of our builds. Put on one zero, their energies agreed within 0.13 meV per atom in nine of ten, but about one magnetic run in fifty ended in another state."}, "notes": ["A learned potential took the relaxation's first steps, and DFT finished it. No distortion of lower symmetry was looked for, except any that an order of spins or orbitals brings, so the crystal may be unstable against one.", "The hull is built from a list of measured and predicted phases of these elements, in the same method. Most of those were relaxed by a learned potential and then loosely by DFT, which in a few left the potential's cell as it was.", "In our tests the cohesive energies of 22 transition metals missed by 0.4 eV per atom on average, and a compound carries its elements' errors in proportion.", "The states at the Fermi level are averaged over about 0.1 eV.", "A label such as Rh1 counts that element's sites, in the structure's order.", "The formation energy is relative to fcc Rh and α-Ga.", "Our list of phases has no other structure of this formula, so none was compared."], "structure": {"cell": {"a": 4.184, "b": 5.918, "c": 12.565}, "sites": [["Rh", "4g", 0, 0.2498, 0], ["Rh", "8l", 0, 0.25, 0.3325], ["Ga", "2b", 0, 0.5, 0.5], ["Ga", "4i", 0, 0, 0.1663], ["Ga", "4j", 0.5, 0, 0.339]], "relaxed_in": "r²SCAN", "before_relaxation": {"source": "a calculated one from the Alexandria database", "space_group": "Immm", "cell": {"a": 4.235, "b": 5.988, "c": 12.676}, "sites": [["Rh", "4g", 0, 0.2494, 0], ["Rh", "8l", 0, 0.2496, 0.3327], ["Ga", "2b", 0, 0.5, 0.5], ["Ga", "4i", 0, 0, 0.1664], ["Ga", "4j", 0.5, 0, 0.3392]]}}, "values": {"formation_energy_eV_per_atom": -0.654, "energy_above_hull_meV_per_atom": 8, "cohesive_energy_eV_per_atom": 4.91, "band_gap_eV": 0.0, "states_at_fermi_level_per_eV_per_atom": 0.29, "unenhanced_sommerfeld_coefficient_mJ_per_K2_per_mol_of_atoms": 0.69, "density_g_per_cm3": 10.31, "volume_Å3_per_atom": 14.14, "magnetic_order": "none", "dimensions_of_bonding": 3, "is_polar": false, "nearest_neighbours_Å": {"Rh–Ga": 2.51}, "neighbours": {"Rh1": "6 Ga (2 at 2.51 and 4 at 2.56 Å) and 6 Rh (2 at 2.96 and 4 at 2.97 Å)", "Rh2": "7 Ga (5 at 2.56, 1 at 2.57 and 1 at 2.61 Å) and 6 Rh (2 at 2.94, 2 at 2.96 and 2 at 2.97 Å)", "Ga1": "8 Rh (4 at 2.56 and 4 at 2.57 Å) and 4 Ga at 2.96 Å [distorted cuboctahedron]", "Ga2": "8 Rh at 2.56 Å and 6 Ga (4 at 2.96 and 2 at 3.01 Å)", "Ga3": "8 Rh (2 at 2.51, 4 at 2.56 and 2 at 2.61 Å) and 4 Ga (2 at 2.96 and 2 at 3.01 Å)"}, "lowest_mixture_of_other_formulas": [{"formula": "RhGa", "space_group": "Pm-3m", "share_of_atoms": 0.727, "formation_energy_eV_per_atom": -0.727, "structure_is_from": "the Materials Project"}, {"formula": "Rh2Ga", "space_group": "Pnma", "share_of_atoms": 0.273, "formation_energy_eV_per_atom": -0.487, "structure_is_from": "Alexandria"}], "energy_above_that_mixture_meV_per_atom": 8}, "notes_on_the_results": {"notes": ["The relaxed crystal is itself among the listed phases, one from Alexandria.", "No lower state came from starting with parallel spins."]}, "run_times": {"relaxation_and_ground_state": ["The learned potential PET-MAD, first guess at the structure, which DFT may not use (11 atoms): 19 s on 4 vCPUs (AMD EPYC).", "r²SCAN single point, 5 runs (11 atoms): from 5 s (192 k-points, light settings) to 30 s (192 k-points, spin-polarised, light settings) on 4 vCPUs, summing to 75 s.", "r²SCAN relaxation (11 atoms, 243 k-points, 4 steps): 32 s on 4 vCPUs (Intel Xeon Platinum 8488C).", "r²SCAN single point with band energies (11 atoms, 320 k-points, bands at 233 k-points): 13 s on 16 vCPUs (AMD EPYC).", "Together these used 12 vCPU-minutes."]}}